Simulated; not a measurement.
{"formula": "Hf6Co7Al16", "space_group": "Fm-3m", "property": "phonon spectrum", "method": {"name": "harmonic phonons by finite displacements in r²SCAN", "program": "The DFT code for the forces and phonopy 4.13 for the interpolation, with our own scripts for the force constants and sums", "known_error": "In our tests on crystals that r²SCAN makes magnetic metals, the highest optical frequency at Γ, without any longitudinal shift, was typically 4% from the measured one and at worst 19% (12 crystals), but it gave a stable ferromagnet (hcp Co) a large imaginary mode in two programs."}, "notes": ["The force constants are from frozen waves at 3 distinct wavevectors, on a superlattice that is at least 16 Å across.", "The electrons are smeared by 0.15 eV, which weakens any anomaly that comes from the Fermi surface.", "The sums over the modes are given whether or not the crystal survives to each temperature, and leave out anharmonicity, thermal expansion, the electrons' part and the spins' part.", "The forces are those of its calculated ferrimagnetic order at 0 K.", "The k-points can move a metal's low modes far: in our tests a denser mesh raised one by half in one metal, and made a large imaginary one real in another.", "The spectrum is that of this magnetic state, and weak moments that the real metal lacks could hide an instability.", "An instability that the Fermi surface causes between the calculated wavevectors could be missed, as could a weak one to a uniform strain.", "The Debye temperature is that of a Debye spectrum with the same mean frequency, and can lie far from the usual one, which rests on the sound waves.", "The dispersion's lines are in the reciprocal axes of the conventional cell, and run from Γ up to the wave that doubles the primitive cell. A point with * is interpolated, which is least sure for the lowest branches, and can make a real mode imaginary.", "The values leave out spin–orbit coupling.", "The remaining notes are on the crystal's structure and ground state.", "r²SCAN can give a metal moments that are too large, or that the real one lacks, and can choose the wrong order."], "caution": "Some of these results are doubtful; see the notes after them.", "structure": {"cell": {"a": 11.923}, "sites": [["Hf", "24e", 0.3039, 0, 0], ["Co", "4a", 0, 0, 0], ["Co", "24d", 0, 0.25, 0.25], ["Al", "32f", 0.1183, 0.1183, 0.1183], ["Al", "32f", 0.3337, 0.3337, 0.3337]], "relaxed_in": "r²SCAN", "starting_structure": "a calculated one from the Materials Project"}, "values": {"has_imaginary_modes": false, "highest_frequency_cm-1": 414, "optical_frequencies_at_gamma_cm-1": [76, 76, 98, 98, 98, 99, 99, 99, 99, 99, 99, 105, 121, 121, 121, 138, 138, 138, 144, 144, 144, 170, 170, 170, 174, 174, 174, 208, 208, 209, 209, 209, 226, 226, 226, 235, 235, 235, 240, 240, 255, 260, 260, 260, 279, 279, 279, 280, 280, 286, 286, 286, 286, 293, 293, 293, 302, 302, 302, 308, 308, 308, 313, 323, 323, 323, 352, 352, 352, 357, 366, 366, 372, 372, 372, 387, 387, 392, 396, 396, 396, 412, 412, 412], "frequencies_at_zone_boundary_cm-1": {"X": [67, 76, 82, 82, 85, 90, 90, 94, 97, 97, 106, 106, 106, 109, 109, 110, 115, 118, 135, 144, 144, 146, 146, 159, 162, 162, 162, 168, 168, 176, 188, 192, 196, 196, 213, 217, 217, 228, 238, 239, 244, 249, 251, 251, 258, 259, 266, 266, 268, 273, 273, 278, 280, 281, 281, 295, 295, 298, 301, 305, 308, 308, 308, 311, 311, 315, 315, 316, 319, 348, 360, 360, 360, 360, 364, 368, 374, 374, 379, 383, 388, 401, 407, 407, 408, 408, 414], "L": [70, 70, 71, 71, 79, 92, 92, 95, 95, 101, 102, 103, 103, 105, 105, 114, 114, 121, 138, 138, 147, 147, 149, 158, 159, 159, 162, 168, 176, 179, 179, 200, 200, 213, 213, 218, 218, 225, 226, 243, 243, 243, 243, 243, 261, 261, 263, 263, 267, 275, 283, 286, 289, 290, 290, 291, 291, 294, 294, 302, 308, 308, 308, 308, 313, 313, 313, 314, 317, 359, 359, 361, 361, 362, 364, 369, 373, 378, 378, 379, 379, 402, 405, 405, 410, 410, 413]}, "dispersion_cm-1": {"(ζ, 0, 0)": {"ζ = 0": [0, 0, 0, 76, 76, 98, 98, 98, 99, 99, 99, 99, 99, 99, 105, 121, 121, 121, 138, 138, 138, 144, 144, 144, 170, 170, 170, 174, 174, 174, 208, 208, 209, 209, 209, 226, 226, 226, 235, 235, 235, 240, 240, 255, 260, 260, 260, 279, 279, 279, 280, 280, 286, 286, 286, 286, 293, 293, 293, 302, 302, 302, 308, 308, 308, 313, 323, 323, 323, 352, 352, 352, 357, 366, 366, 372, 372, 372, 387, 387, 392, 396, 396, 396, 412, 412, 412], "ζ = 1/2*": [52, 52, 70, 70, 79, 94, 94, 95, 97, 97, 101, 102, 105, 105, 107, 115, 115, 118, 140, 140, 141, 144, 147, 147, 163, 163, 166, 172, 172, 173, 202, 202, 202, 205, 211, 221, 221, 225, 236, 240, 240, 244, 244, 249, 259, 262, 264, 264, 277, 277, 280, 284, 284, 285, 285, 291, 292, 292, 295, 300, 300, 308, 308, 311, 311, 315, 318, 319, 319, 350, 357, 357, 362, 367, 367, 367, 372, 373, 380, 384, 388, 400, 401, 401, 410, 410, 414], "ζ = 1": [67, 76, 82, 82, 85, 90, 90, 94, 97, 97, 106, 106, 106, 109, 109, 110, 115, 118, 135, 144, 144, 146, 146, 159, 162, 162, 162, 168, 168, 176, 188, 192, 196, 196, 213, 217, 217, 228, 238, 239, 244, 249, 251, 251, 258, 259, 266, 266, 268, 273, 273, 278, 280, 281, 281, 295, 295, 298, 301, 305, 308, 308, 308, 311, 311, 315, 315, 316, 319, 348, 360, 360, 360, 360, 364, 368, 374, 374, 379, 383, 388, 401, 407, 407, 408, 408, 414]}, "(ζ, ζ, 0)": {"ζ = 0": [0, 0, 0, 76, 76, 98, 98, 98, 99, 99, 99, 99, 99, 99, 105, 121, 121, 121, 138, 138, 138, 144, 144, 144, 170, 170, 170, 174, 174, 174, 208, 208, 209, 209, 209, 226, 226, 226, 235, 235, 235, 240, 240, 255, 260, 260, 260, 279, 279, 279, 280, 280, 286, 286, 286, 286, 293, 293, 293, 302, 302, 302, 308, 308, 308, 313, 323, 323, 323, 352, 352, 352, 357, 366, 366, 372, 372, 372, 387, 387, 392, 396, 396, 396, 412, 412, 412], "ζ = 1/2*": [59, 70, 73, 79, 80, 93, 93, 94, 95, 100, 100, 104, 105, 108, 108, 112, 114, 118, 139, 141, 142, 147, 147, 153, 159, 163, 164, 165, 173, 177, 193, 194, 202, 210, 211, 216, 220, 225, 233, 241, 243, 243, 244, 247, 259, 263, 263, 264, 266, 275, 282, 283, 287, 287, 289, 289, 291, 294, 297, 302, 304, 308, 309, 312, 313, 314, 315, 316, 317, 355, 357, 361, 361, 364, 366, 367, 371, 378, 378, 379, 384, 402, 404, 404, 409, 410, 414], "ζ = 1": [67, 76, 82, 82, 85, 90, 90, 94, 97, 97, 106, 106, 106, 109, 109, 110, 115, 118, 135, 144, 144, 146, 146, 159, 162, 162, 162, 168, 168, 176, 188, 192, 196, 196, 213, 217, 217, 228, 238, 239, 244, 249, 251, 251, 258, 259, 266, 266, 268, 273, 273, 278, 280, 281, 281, 295, 295, 298, 301, 305, 308, 308, 308, 311, 311, 315, 315, 316, 319, 348, 360, 360, 360, 360, 364, 368, 374, 374, 379, 383, 388, 401, 407, 407, 408, 408, 414]}, "(ζ, ζ, ζ)": {"ζ = 0": [0, 0, 0, 76, 76, 98, 98, 98, 99, 99, 99, 99, 99, 99, 105, 121, 121, 121, 138, 138, 138, 144, 144, 144, 170, 170, 170, 174, 174, 174, 208, 208, 209, 209, 209, 226, 226, 226, 235, 235, 235, 240, 240, 255, 260, 260, 260, 279, 279, 279, 280, 280, 286, 286, 286, 286, 293, 293, 293, 302, 302, 302, 308, 308, 308, 313, 323, 323, 323, 352, 352, 352, 357, 366, 366, 372, 372, 372, 387, 387, 392, 396, 396, 396, 412, 412, 412], "ζ = 1/4*": [42, 42, 69, 75, 75, 93, 95, 95, 97, 97, 100, 102, 104, 106, 106, 114, 114, 121, 139, 139, 142, 145, 145, 145, 165, 166, 166, 169, 175, 175, 200, 205, 205, 210, 210, 223, 223, 223, 239, 240, 240, 241, 241, 246, 261, 261, 264, 268, 268, 276, 285, 286, 288, 288, 289, 289, 289, 292, 292, 300, 303, 303, 309, 309, 311, 316, 319, 319, 319, 354, 354, 356, 362, 367, 367, 370, 372, 372, 384, 384, 384, 399, 401, 401, 411, 411, 414], "ζ = 1/2": [70, 70, 71, 71, 79, 92, 92, 95, 95, 101, 102, 103, 103, 105, 105, 114, 114, 121, 138, 138, 147, 147, 149, 158, 159, 159, 162, 168, 176, 179, 179, 200, 200, 213, 213, 218, 218, 225, 226, 243, 243, 243, 243, 243, 261, 261, 263, 263, 267, 275, 283, 286, 289, 290, 290, 291, 291, 294, 294, 302, 308, 308, 308, 308, 313, 313, 313, 314, 317, 359, 359, 361, 361, 362, 364, 369, 373, 378, 378, 379, 379, 402, 405, 405, 410, 410, 413]}}, "density_of_states": {"bin_width_cm-1": 25, "percent_of_modes": [0, 0, 3, 8, 9, 6, 7, 4, 6, 7, 7, 10, 12, 0, 10, 4, 7]}, "mean_frequency_cm-1": 240, "mean_frequency_by_element_cm-1": {"Hf": 110, "Co": 196, "Al": 307}, "debye_temperature_of_the_mean_frequency_K": 460, "widest_gap_cm-1": 25, "branch_groups": [{"branches": 18, "range_cm-1": [0, 121], "kinetic_energy_percent": {"Hf": 86}}, {"branches": 51, "range_cm-1": [134, 323], "kinetic_energy_percent": {"Al": 58, "Co": 37}}, {"branches": 18, "range_cm-1": [348, 414], "kinetic_energy_percent": {"Al": 94}}], "zero_point_energy_meV_per_atom": 44.6, "vibrational_free_energy_meV_per_atom": {"50 K": 44, "100 K": 42, "200 K": 29, "298 K": 7, "600 K": -101, "1000 K": -304}, "vibrational_entropy_J_per_K_mol_atoms": {"50 K": 1.8, "100 K": 6.8, "200 K": 17.5, "298 K": 25.8, "600 K": 42.1, "1000 K": 54.6}, "isochoric_heat_capacity_J_per_K_mol_atoms": {"50 K": 4.1, "100 K": 11.2, "200 K": 19.2, "298 K": 22.0, "600 K": 24.2, "1000 K": 24.7}, "isochoric_specific_heat_at_298_K_J_per_g_K": 0.333, "mean_on_site_force_constant_N_per_m": {"Hf": 153, "Co": 148, "Al": 158}, "rms_displacement_along_one_axis_at_298_K_Å": {"Hf": 0.068, "Co": 0.069, "Al": 0.068}, "rms_displacement_along_one_axis_at_0_K_Å": {"Hf": 0.031, "Co": 0.04, "Al": 0.047}}, "ground_state": {"method": "r²SCAN", "program": "dft", "energy_above_hull_meV_per_atom": 0, "magnetic_order": "ferrimagnetic"}, "notes_on_the_results": {"notes": ["Those differ slightly, which adds to the error of any difference between the runs, and can by itself fail a check.", "The zone's boundary is listed only where a wave doubles the cell. The softest mode there has 84% of its kinetic energy on Hf, and moves the atoms mostly across the wavevector. Hf moves furthest."]}, "run_times": {"this_property": ["r²SCAN single point, 9 runs (29 atoms, 6×6×6 k-mesh, spin-polarised): 30 s to 4.4 min each on 16 vCPUs (AMD EPYC), summing to 29 min.", "r²SCAN single point, 19 runs (58 atoms, 108 k-points, spin-polarised): 41 to 62 min each on 16 vCPUs, summing to 16 h.", "phonopy, phonon spectrum and thermal properties from given force constants (29 atoms): 2 s on 4 vCPUs (AMD EPYC).", "phonopy, phonon density of states from given force constants (29 atoms): 2 s on 4 vCPUs (AMD EPYC).", "phonopy, phonon dispersion from given force constants (29 atoms): 2 s on 4 vCPUs (AMD EPYC).", "Together these used 272 vCPU-hours."]}}